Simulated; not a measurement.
{"formula": "Zr2AuIn", "space_group": "Pmmm", "property": "magnetic ground state among collinear orders", "method": {"name": "r²SCAN", "program": "dft", "known_error": "On metals with no moment on V to Ni or in an f shell in our tests, it told rightly whether a magnet has a net moment or is an antiferromagnet in 4 of 7, gave moments to 7 of 18 that have no magnetic order, and made weak magnets' moments several times too large. Its competing phases and elements may have used any of our builds. Put on one zero, their energies agreed within 0.13 meV per atom in nine of ten, but about one magnetic run in fifty ended in another state."}, "notes": ["The moments are spins alone, and a site's is that within a sphere whose radius is about 0.4 of its atom's shortest bond.", "The values with spin–orbit coupling rest on a further run, with no atom moved and the spins started along c. All the others leave it out."], "caution": "Some of these results are doubtful; see the notes after them.", "values": {"magnetic_order": "antiferromagnetic", "kind_of_order_is_decided_in_this_method": true, "net_moment_μB_per_formula_unit": 0.0, "site_moments_μB": {"Zr": [0.44, -0.44], "Au": [0.05, -0.05]}, "with_spin_orbit": {"sizes_of_spin_moments_μB": {"Zr": 0.43}}, "without_it_on_the_same_k_points": {"sizes_of_spin_moments_μB": {"Zr": 0.44}}, "list_of_orders": [{"order": "the ground state's order (spins opposed in all of the Zr–Zr pairs at 3.08 Å, none at 3.26 Å and none at 4.23 Å)", "energy_meV_per_magnetic_atom": -5.9}, {"order": "spins opposed in all of the Zr–Zr pairs at 3.08 Å, none at 3.26 Å and all at 4.23 Å", "energy_meV_per_magnetic_atom": -2.3}, {"order": "parallel spins (0.1 μB on Zr)", "energy_meV_per_magnetic_atom": -1.6}, {"order": "spins opposed in all of the Zr–Zr pairs at 3.08 Å, all at 3.26 Å and all at 4.23 Å (0.2 μB on Zr)", "energy_meV_per_magnetic_atom": -0.8}, {"order": "no moments", "energy_meV_per_magnetic_atom": 0}]}, "structure": {"cell": {"a": 3.204, "b": 4.232, "c": 6.125}, "sites": [["Zr", "2q", 0, 0, 0.2394], ["Au", "1f", 0.5, 0.5, 0], ["In", "1h", 0.5, 0.5, 0.5]], "relaxed_in": "r²SCAN", "starting_structure": "a calculated one from the Alexandria database"}, "ground_state": {"method": "r²SCAN", "program": "dft", "energy_above_hull_meV_per_atom": 43}, "notes_on_the_results": {"notes": ["By their coarse meshes of k-points, the list's energies can be several meV off.", "Another structure of this formula, one from Alexandria in space group P4/mmm, lies 19 meV per atom below the crystal.", "Spins are parallel out to 2.93 Å, and opposed in 1/3 of the Zr–Zr pairs at 3.20 Å and in none at 4.23 Å. The spins form (001) layers 2.9 to 3.2 Å apart, two up and two down. DFT often gives a metal weak moments that the real one lacks, so this one's may not be real.", "This is the lowest state found from 19 collinear starts. The list's distances and energies, per Zr, are from rougher runs with fewer k-points, on the structure relaxed from parallel spins. With the two compared states relaxed and with the full k-points, this state lies 17.6 meV per Zr below the state without moments.", "This order ends lower than in the list, after a relaxation that strains the crystal by up to 2.3%."]}}